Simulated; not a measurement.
{"formula": "V5Co", "space_group": "Cmmm", "property": "magnetic moments under pressure", "method": {"name": "r²SCAN, from cells of slightly less and more volume with the shape and atoms relaxed, at 0 K", "program": "dft", "known_error": "In our tests of r²SCAN on three strongly magnetic metals, the net moment's fall with pressure was within 12% of the measured one in two of them, but three times too small in YFe₂, and in 29 crystals whose d ln m/d ln V was 1 or more, another meta-GGA found no magnetic order in half, and typically differed by a factor of two in the rest."}, "notes": ["The remaining notes are on the crystal's structure and ground state.", "r²SCAN puts the magnetic metals Cr, Fe and Co too low in energy beside many of their compounds, so one that has been made can seem unstable, most of all where that element is among its competing phases.", "r²SCAN can give a metal moments that are too large, or that the real one lacks, and can choose the wrong order."], "values": {"log_moment_slope_with_log_volume": 5.55, "hydrostatic_bulk_modulus_GPa": 188}, "structure": {"cell": {"a": 2.953, "b": 12.288, "c": 4.201}, "sites": [["V", "2a", 0, 0, 0], ["V", "4i", 0, 0.3331, 0], ["V", "4j", 0, 0.1631, 0.5], ["Co", "2c", 0.5, 0, 0.5]], "relaxed_in": "r²SCAN", "starting_structure": "a calculated one from the Alexandria database"}, "ground_state": {"method": "r²SCAN", "program": "dft", "energy_above_hull_meV_per_atom": 22, "magnetic_order": "ferrimagnetic"}, "notes_on_the_results": {"notes": ["With 2% less and more volume (steps of 0.02 in ln V), and the shape and atoms relaxed, in the same magnetic order, the pressure changes by +3.92 and −3.59 GPa, which is a bulk modulus of 188 GPa. Each 1% of volume changes a by 0.34%, b by 0.30% and c by 0.36%.", "The integral of the spin density's size, which is 0.47 μB per atom, changes by −10.99% when squeezed and by +11.23% when stretched, so d ln m/d ln V is 5.55. The net moment changes by −0.016 and +0.005 μB per formula unit."]}, "run_times": {"this_property": ["r²SCAN relaxation in a fixed cell, 6 runs (6 atoms, 1,120 k-points, spin-polarised): from 11 s (2 steps) to 26 s (3 steps) on 16 vCPUs (AMD EPYC), summing to 2.0 min."]}}